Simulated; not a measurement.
{"formula": "C6H2KN3O7", "space_group": "P2_1/m", "property": "spin–orbit splittings at the band edges", "method": {"name": "r²SCAN with spin–orbit coupling", "program": "dft", "known_error": "In our tests on 11 semiconductors with no atom heavier than tellurium, r²SCAN's split-off energies were typically 5% under the measured ones (in Carrier and Wei, arXiv:cond-mat/0403409), while its gaps are usually too narrow, and its spin splittings have had only one test against measurement (Sakano et al., arXiv:1205.3005)."}, "notes": ["The bands, and so the gap, were made self-consistent with spin–orbit coupling, with no atom moved.", "The crystal has an inversion, which with time reversal keeps every level twofold, so no band's spins are split.", "Coordinates of k are in the reciprocal axes of the conventional cell.", "The remaining notes are on the crystal's structure and ground state.", "The gap in r²SCAN+rVV10 is typically 20 to 30% too narrow, by our tests."], "structure": {"cell": {"a": 4.271, "b": 10.503, "c": 9.555, "beta": 100.42}, "sites": [["K", "2e", 0.0406, 0.25, 0.3589], ["C", "2e", 0.2482, 0.25, 0.9032], ["C", "2e", 0.5651, 0.25, 0.6635], ["C", "4f", 0.3314, 0.1342, 0.8488], ["C", "4f", 0.4911, 0.1342, 0.7365], ["O", "2e", 0.661, 0.25, 0.5491], ["O", "4f", 0.0049, 0.1468, 0.0662], ["O", "4f", 0.2099, 0.5073, 0.3854], ["O", "4f", 0.4549, 0.5841, 0.7266], ["N", "2e", 0.0769, 0.25, 0.0187], ["N", "4f", 0.4177, 0.512, 0.3117], ["H", "4f", 0.2728, 0.0452, 0.895]], "relaxed_in": "r²SCAN+rVV10", "starting_structure": "a measured one from the Crystallography Open Database"}, "values": {"r²SCAN_gap_without_the_coupling_eV": 1.97, "r²SCAN_gap_with_the_coupling_eV": 1.97, "valence_top_at": "zone-boundary point k = (0.5, 0, −0.5)", "conduction_bottom_at": "near k = (0.5, 0.25, −0.5)", "valence_spin_splitting_meV": 0, "valence_spin_splitting_coefficient_α_eV_Å": 0, "conduction_spin_splitting_meV": 0, "conduction_spin_splitting_coefficient_α_eV_Å": 0}, "ground_state": {"method": "r²SCAN+rVV10", "program": "dft", "energy_above_hull_meV_per_atom": 652, "magnetic_order": "none"}, "notes_on_the_results": {"notes": ["Without the coupling, neither edge is a threefold level that lies clear of the other bands, so no split-off energy is given.", "The remaining notes are on the crystal's structure and ground state.", "Its volume ends 7% smaller and its cell's c ends 7% shorter than in the measured structure from which it began."]}, "run_times": {"this_property": ["r²SCAN single point (38 atoms, 24 k-points): 14 s on 4 vCPUs (AMD EPYC).", "r²SCAN single point (38 atoms, 96 k-points): 13 s on 16 vCPUs (AMD EPYC).", "r²SCAN single point with band energies, 3 runs (38 atoms, 24 k-points): from 9 s (bands at 15 k-points) to 20 s (bands at 87 k-points) on 16 vCPUs (AMD EPYC), summing to 41 s.", "r²SCAN+SOC single point with band energies (38 atoms, 24 k-points, with a search for the band edges over many further k-points): 23 s on 16 vCPUs (AMD EPYC).", "Together these used 21 vCPU-minutes."]}}